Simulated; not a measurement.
{"formula": "LaSnSb3", "space_group": "Pbcm", "property": "Bader charges", "method": {"name": "r²SCAN+rVV10, with Bader's analysis of the density", "program": "our DFT code", "known_error": "In our tests on over 100 crystals, our DFT code's and VASP's mean charges of an element differed by 0.01 e in the median, and by about 0.3 e at most, in perchlorates, where our DFT code's match a calculation with all the electrons."}, "notes": ["Sites are numbered by element in the order of the structure's list, and are given only where an element's atoms differ by 0.05 e or more.", "A Bader charge is not an oxidation state: in a salt it's usually smaller, and in an alloy it also counts how the atoms share the space.", "Our own script averages the atoms' charges, and gives any maximum of the density on a bond between two like atoms of a non-metal or metalloid to those atoms.", "Electrons between the atoms, as in an electride, count as an atom's unless the density has a maximum there.", "The values leave out spin–orbit coupling."], "structure": {"cell": {"a": 14.724, "b": 6.203, "c": 6.428}, "sites": [["La", "4d", 0.1717, 0.0003, 0.25], ["Sn", "4c", 0.3902, 0.25, 0], ["Sb", "4c", 0.0002, 0.25, 0], ["Sb", "4d", 0.2381, 0.5031, 0.25], ["Sb", "4d", 0.4001, 0.8015, 0.25]], "relaxed_in": "r²SCAN+rVV10", "starting_structure": "a calculated one from the Alexandria database"}, "values": {"mean_charges_e": {"La": 1.48, "Sn": 0.28, "Sb": -0.58}, "charges_of_unlike_sites_e": {"Sb1": -0.6, "Sb2": -0.89, "Sb3": -0.26}, "mean_basin_volumes_Å3": {"La": 23.2, "Sn": 26.1, "Sb": 32.5}}, "ground_state": {"method": "r²SCAN+rVV10", "program": "our DFT code", "energy_above_hull_meV_per_atom": 101, "magnetic_order": "none"}, "run_times": {"this_property": ["Our DFT code, r²SCAN+rVV10 single point with Bader charges (20 atoms, 168 k-points): 56 s on 16 vCPUs (Intel Xeon)."]}}